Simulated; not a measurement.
{"molecule": "Si(OH)(OMe)3", "what": "How hydroxytrimethoxysilane ionises, takes up an electron and breaks into ions, in the gas", "formula": "C3H10O4Si", "ligands": {"OH": "hydroxo", "OMe": "methoxo"}, "about": "Each species is calculated as one molecule in vacuum, in its lowest form found. Molecules are chosen to fill series, and some have never been made.", "series": ["The ions of Si(OMe)3X, in the gas", "The ions of Si(OH)X3, in the gas", "The ions of Si(OH)₄₋ₙ(OMe)ₙ, in the gas", "The ions of Si(OH)(OMe)ₙ, in the gas", "Ions by the loss of X from Si(OMe)3X, in the gas", "Ions by the loss of OH from Si(OH)X3, in the gas", "Ions by the loss of OH from Si(OH)₄₋ₙ(OMe)ₙ, in the gas", "Ions by the loss of OH from Si(OH)(OMe)ₙ, in the gas", "Ions by the loss of OMe from Si(OMe)3X, in the gas", "Ions by the loss of X from Si(OH)X3, in the gas", "Ions by the loss of OMe from Si(OH)₄₋ₙ(OMe)ₙ, in the gas", "Ions by the loss of OMe from Si(OH)(OMe)ₙ, in the gas"], "method": {"program": "PySCF 2.15.1, with density fitting. Our own code converges most of its orbitals, by direct minimisation, moves the atoms, and does some of its sums in a faster order.", "structures": "Relaxed in ωB97X-D3(BJ) and def2-TZVP (def2-SVP on C and H past 12 atoms), with core potentials beyond Kr, and with diffuse s and p functions for an anion. Differences of its forces gave the harmonic vibrations. Hirshfeld's charges and spins rest on spherical, spin-restricted Hartree–Fock atoms in their ground configurations, with fractional fillings.", "search": "A neutral's shapes, conformers and spins were searched with the learned potential OrbMol-v2, and then with DFT. Each ion was relaxed in its likely spins, first in def2-SVP, from the neutral's structure, from forms that the potential proposed and, with up to 8 atoms, from stretched and bent ones. It's the lowest form that any start reached, even if its bonds changed. Other isomers weren't searched for, and may lie lower.", "energies": "Differences of single points on those structures, with all electrons and scalar relativity (X2C), in x2c-TZVPPall with diffuse s, p and d functions (on H, x2c-TZVPall with a diffuse s). Each electronic state is the lowest found in ωB97X-D3(BJ), and the other methods start from it. Open shells are unrestricted, and so is a singlet where that was found to lower it. The main method is ωB97M-V, whose VV10 term is added after convergence, and B2GP-PLYP is a double hybrid. Each species has the spin that is lowest in ωB97M-V, unless all three other functionals put another lower. PBE0, and r²SCAN more so, tend to spread a hole or an extra electron too widely, which makes such ions too stable. An anion counts only if it holds its electron, in ωB97M-V and at its own structure, since the energy of one that doesn't depends on the basis.", "CCSD(T)": "On BHandHLYP's determinant of the same state, in x2c-QZVPPall with diffuse s to f functions (on H, x2c-TZVPPall with diffuse s and p). The empty orbitals are cut to the natural ones with fillings over about 10⁻⁴, and MP2 adds the rest. The valence is correlated, with the outer core of groups 1 to 12 and the filled d shell of groups 13 and 14. It isn't extrapolated to a complete basis.", "shared_terms": "Every method's value includes the same spin–orbit shift, from two-component X2C with Boettger's screening, in a split-valence basis, with 30% exact and 70% non-collinear Slater exchange, whose spin part is scaled where a transition metal's spin would otherwise change. In tests that scaling itself lowered a state by up to 0.14 eV (2% of an ionisation energy), and which states had it isn't recorded. The shift can also miss much of a degenerate level's lowering, which matters most in small radicals of heavy metals. Adiabatic values and thresholds are for 0 K, with the same unscaled zero-point energies. Vertical ones have none. An affinity is positive where the anion lies below the neutral.", "neutrals_whose_search_was_refined_in_PBE0-D3(BJ)_in_dft": ["Si(OH)(OMe)3", "Si(OMe)3", "OH", "Si(OH)(OMe)2", "OCH3"]}, "checks_against_measurements": ["On 58 measured vertical ionisation energies of main-group molecules (all closed-shell, and mostly halides, hydrides and organics), ωB97M-V is off by a mean of 0.14 eV (1.3%), which passes the limit of 3% that was set beforehand, as do its trends. It had no case like this one, so this counts as unchecked.", "On 34 measured adiabatic ionisation energies of main-group molecules (mostly small hydrides, halides and alkyls, and none of Ga, In, Sn or Zn), ωB97M-V is off by a mean of 0.16 eV (1.6%), which passes the limit of 3% that was set beforehand, as do its trends. It had no case like this one, so this counts as unchecked.", "On 16 measured thresholds of dissociative ionisation (of halomethanes, three hydrides and three carbonyls), ωB97M-V is off by a mean of 0.25 eV (2.1%), which passes the limit of 3% that was set beforehand, as do its trends. It had no case like this one, so this counts as unchecked.", "Vertical affinities and the other thresholds have no check of their own."], "check_of_the_search": "120 of these molecules, of up to 25 atoms, were drawn at random and calculated again from other starts, with twice the search. Of 63 main-group ones, 59 kept their ionisation energies and adiabatic affinity within 0.05 eV (about 0.5% of an ionisation energy), and in 1 a value changed by over 0.2 eV or only one search found the ion. Of 57 with a transition metal, 54 kept their ionisation energies and adiabatic affinity within 0.05 eV (about 0.5% of an ionisation energy), and in none a value changed by over 0.2 eV or only one search found the ion.", "check_in_a_second_code": "Psi4 1.11 repeated ωB97M-V's single points for 56 small molecules drawn at random, from its own first guess and with no search for the electronic state. Of 99 adiabatic ionisation energies and affinities, 88 agree within 0.02 eV (about 0.2% of an ionisation energy, or 1% of an affinity), and 9 differ by over 0.1 eV. In 8 of those Psi4's total energies are the higher, as they would be if it stopped in a higher state. The median difference is 0.3 meV. ", "ionisation": {"vertical_ionisation_energy": {"eV": {"ωB97M-V": 10.53, "PBE0-D3(BJ)": 10.03, "r²SCAN-D4": 9.58, "B2GP-PLYP-D3(BJ)": 10.53, "CCSD(T)": 10.78}, "agreement": "They agree on its sign, and span 1.20 eV (11% of ωB97M-V's).", "of_which_eV": {"spin–orbit": 0.0}}, "adiabatic_ionisation_energy": {"eV": {"ωB97M-V": 9.69, "PBE0-D3(BJ)": 9.42, "r²SCAN-D4": 9.17, "B2GP-PLYP-D3(BJ)": 9.78, "CCSD(T)": 9.88}, "agreement": "They agree on its sign, and span 0.71 eV (7% of ωB97M-V's).", "of_which_eV": {"zero-point": -0.09, "spin–orbit": 0.0}}, "the_ion's_relaxation_from_the_neutral's_structure_in_ωB97M-V_eV": -0.75, "the_orbital_that_is_emptied_in_ωB97M-V": {"percent_on": {"O 2p": 77, "H 1s": 14, "C 2p": 7}, "rms_radius_Å": 2.0, "without_that_electron_it_is_a": "doublet"}}, "attachment": {"notes": ["At the neutral's structure, Si(OH)(OMe)3⁻ isn't bound in these calculations, so no vertical affinity is given.", "No form of Si(OH)(OMe)3⁻ was found that holds its electron and lies less than 1 eV above Si(OH)(OMe)3, in ωB97X-D3(BJ) and without zero-point energy."]}, "breaking": {"a_threshold_is": "The least energy that an electron has to bring, for two parts at rest in their lowest forms. An ion can appear later than that, since no barrier or rate of breaking is calculated, and attachment happens only at the molecule's resonances, which aren't calculated either. A negative threshold means that the step gives out energy. To break a bond into neutrals or an ion pair, an electron usually has to excite the molecule first, which can take several eV more than the energy given. Only the breaks that are listed were calculated, and another, such as one within a ligand or the loss of H2 or HX, may need less.", "breaks": [{"parts": [{"species": "Si(OMe)3", "name": "trimethoxosilicon", "spins": {"Si(OMe)3": "doublet", "Si(OMe)3⁺": "singlet", "Si(OMe)3⁻": "singlet"}, "in_ωB97M-V_eV": {"adiabatic ionisation energy": 5.95, "adiabatic electron affinity": 1.53}}, {"species": "OH", "name": "hydroxyl radical", "spins": {"OH": "doublet", "OH⁺": "triplet", "OH⁻": "singlet"}, "in_ωB97M-V_eV": {"adiabatic ionisation energy": 12.98, "adiabatic electron affinity": 1.7}}], "thresholds": [{"bond dissociation energy at 0 K": "Si(OH)(OMe)3 → Si(OMe)3 + OH", "eV": {"ωB97M-V": 5.94, "PBE0-D3(BJ)": 5.64, "r²SCAN-D4": 5.62, "B2GP-PLYP-D3(BJ)": 5.84, "CCSD(T)": 5.94}, "agreement": "They agree on its sign, and span 0.32 eV (5% of ωB97M-V's).", "of_which_eV": {"zero-point": -0.19, "spin–orbit": 0.0}}, {"dissociative ionisation": "e⁻ + Si(OH)(OMe)3 → Si(OMe)3⁺ + OH + 2 e⁻", "eV": {"ωB97M-V": 11.89, "PBE0-D3(BJ)": 11.81, "r²SCAN-D4": 11.84, "B2GP-PLYP-D3(BJ)": 11.82, "CCSD(T)": 11.97}, "agreement": "They agree on its sign, and span 0.16 eV (1% of ωB97M-V's).", "of_which_eV": {"zero-point": -0.13, "spin–orbit": 0.0}, "dissociation_energy_of_Si(OH)(OMe)3⁺_into_these_in_ωB97M-V_eV": 2.2}, {"dissociative ionisation": "e⁻ + Si(OH)(OMe)3 → Si(OMe)3 + OH⁺ + 2 e⁻", "eV": {"ωB97M-V": 18.92, "PBE0-D3(BJ)": 18.6, "r²SCAN-D4": 18.62, "B2GP-PLYP-D3(BJ)": 18.77, "CCSD(T)": 18.87}, "agreement": "They agree on its sign, and span 0.32 eV (2% of ωB97M-V's).", "of_which_eV": {"zero-point": -0.23, "spin–orbit": 0.0}, "dissociation_energy_of_Si(OH)(OMe)3⁺_into_these_in_ωB97M-V_eV": 9.22}, {"dissociative attachment": "e⁻ + Si(OH)(OMe)3 → Si(OMe)3⁻ + OH", "eV": {"ωB97M-V": 4.41, "PBE0-D3(BJ)": 4.34, "r²SCAN-D4": 4.4, "B2GP-PLYP-D3(BJ)": 4.54, "CCSD(T)": 4.51}, "agreement": "They agree on its sign, and span 0.20 eV (5% of ωB97M-V's).", "of_which_eV": {"zero-point": -0.26, "spin–orbit": 0.0}}, {"dissociative attachment": "e⁻ + Si(OH)(OMe)3 → Si(OMe)3 + OH⁻", "eV": {"ωB97M-V": 4.24, "PBE0-D3(BJ)": 4.06, "r²SCAN-D4": 4.01, "B2GP-PLYP-D3(BJ)": 4.1, "CCSD(T)": 4.16}, "agreement": "They agree on its sign, and span 0.23 eV (5% of ωB97M-V's).", "of_which_eV": {"zero-point": -0.19, "spin–orbit": 0.0}}, {"ion pair": "e⁻ + Si(OH)(OMe)3 → Si(OMe)3⁺ + OH⁻ + e⁻", "eV": {"ωB97M-V": 10.19, "PBE0-D3(BJ)": 10.23, "r²SCAN-D4": 10.22, "B2GP-PLYP-D3(BJ)": 10.08, "CCSD(T)": 10.19}, "agreement": "They agree on its sign, and span 0.15 eV (1% of ωB97M-V's).", "of_which_eV": {"zero-point": -0.13, "spin–orbit": 0.0}}]}, {"parts": [{"species": "Si(OH)(OMe)2", "name": "hydroxodimethoxosilicon", "spins": {"Si(OH)(OMe)2": "doublet", "Si(OH)(OMe)2⁺": "singlet", "Si(OH)(OMe)2⁻": "singlet"}, "in_ωB97M-V_eV": {"adiabatic ionisation energy": 6.14, "adiabatic electron affinity": 1.53}}, {"species": "OCH3", "name": "methoxy radical", "spins": {"OCH3": "doublet", "OCH3⁺": "singlet", "OCH3⁻": "singlet"}, "in_ωB97M-V_eV": {"adiabatic ionisation energy, to OCH3⁺ (rearranged)": 7.17, "adiabatic electron affinity": 1.46}, "notes": ["OCH3⁺ has 1 stretched or broken C–H bond (1.89 Å) and 1 new O–H contact at a bonding distance (0.98 Å).", "In the search's def2-SVP, the lowest form with the neutral's bonds is a triplet 3.5 eV higher, which may not be a minimum."]}], "thresholds": [{"bond dissociation energy at 0 K": "Si(OH)(OMe)3 → Si(OH)(OMe)2 + OCH3", "eV": {"ωB97M-V": 5.34, "PBE0-D3(BJ)": 5.01, "r²SCAN-D4": 4.95, "B2GP-PLYP-D3(BJ)": 5.31, "CCSD(T)": 5.42}, "agreement": "They agree on its sign, and span 0.47 eV (9% of ωB97M-V's).", "of_which_eV": {"zero-point": -0.21, "spin–orbit": 0.0}}, {"dissociative ionisation": "e⁻ + Si(OH)(OMe)3 → Si(OH)(OMe)2⁺ + OCH3 + 2 e⁻", "eV": {"ωB97M-V": 11.49, "PBE0-D3(BJ)": 11.37, "r²SCAN-D4": 11.36, "B2GP-PLYP-D3(BJ)": 11.49, "CCSD(T)": 11.65}, "agreement": "They agree on its sign, and span 0.29 eV (3% of ωB97M-V's).", "of_which_eV": {"zero-point": -0.15, "spin–orbit": 0.0}, "dissociation_energy_of_Si(OH)(OMe)3⁺_into_these_in_ωB97M-V_eV": 1.8}, {"dissociative ionisation": "e⁻ + Si(OH)(OMe)3 → Si(OH)(OMe)2 + OCH3⁺ (rearranged) + 2 e⁻", "eV": {"ωB97M-V": 12.52, "PBE0-D3(BJ)": 12.37, "r²SCAN-D4": 12.39, "B2GP-PLYP-D3(BJ)": 12.48, "CCSD(T)": 12.56}, "agreement": "They agree on its sign, and span 0.19 eV (2% of ωB97M-V's).", "of_which_eV": {"zero-point": -0.1, "spin–orbit": 0.0}, "dissociation_energy_of_Si(OH)(OMe)3⁺_into_these_in_ωB97M-V_eV": 2.83}, {"dissociative attachment": "e⁻ + Si(OH)(OMe)3 → Si(OH)(OMe)2⁻ + OCH3", "eV": {"ωB97M-V": 3.81, "PBE0-D3(BJ)": 3.72, "r²SCAN-D4": 3.76, "B2GP-PLYP-D3(BJ)": 4.01, "CCSD(T)": 3.99}, "agreement": "They agree on its sign, and span 0.29 eV (8% of ωB97M-V's).", "of_which_eV": {"zero-point": -0.26, "spin–orbit": 0.0}}, {"dissociative attachment": "e⁻ + Si(OH)(OMe)3 → Si(OH)(OMe)2 + OCH3⁻", "eV": {"ωB97M-V": 3.88, "PBE0-D3(BJ)": 3.63, "r²SCAN-D4": 3.56, "B2GP-PLYP-D3(BJ)": 3.81, "CCSD(T)": 3.88}, "agreement": "They agree on its sign, and span 0.32 eV (8% of ωB97M-V's).", "of_which_eV": {"zero-point": -0.24, "spin–orbit": 0.0}}, {"ion pair": "e⁻ + Si(OH)(OMe)3 → Si(OH)(OMe)2⁺ + OCH3⁻ + e⁻", "eV": {"ωB97M-V": 10.02, "PBE0-D3(BJ)": 9.99, "r²SCAN-D4": 9.97, "B2GP-PLYP-D3(BJ)": 9.99, "CCSD(T)": 10.11}, "agreement": "They agree on its sign, and span 0.14 eV (1% of ωB97M-V's).", "of_which_eV": {"zero-point": -0.18, "spin–orbit": 0.0}}]}], "notes": ["In ωB97M-V the lowest dissociative ionisation here is e⁻ + Si(OH)(OMe)3 → Si(OH)(OMe)2⁺ + OCH3 + 2 e⁻, at 11.49 eV. It's the lowest in the other methods too.", "In ωB97M-V the lowest dissociative attachment here is e⁻ + Si(OH)(OMe)3 → Si(OH)(OMe)2⁻ + OCH3, at 3.81 eV. Another is lower in PBE0-D3(BJ), r²SCAN-D4, B2GP-PLYP-D3(BJ) and CCSD(T)."]}, "structures": [{"species": "Si(OH)(OMe)3", "spin": "singlet", "in_ωB97X-D3(BJ)": {"parts": [{"part": "Si", "count": 1, "Hirshfeld_charge_e": 0.55}, {"part": "OH", "count": 1, "distances_Å": {"Si–O": 1.637}, "Hirshfeld_charge_e": -0.14}, {"part": "OMe", "count": 3, "distances_Å": {"Si–O": 1.627}, "Hirshfeld_charge_e": -0.14}], "angles_degrees": {"O–Si–O": [107, 108, 114]}, "zero_point_energy_eV": 3.917, "atoms_Å": "Si 0.000 0.000 0.000; O 1.236 -0.230 -1.048; H 1.082 -0.854 -1.763; C -0.896 2.423 -0.692; O -1.140 1.035 -0.526; H -0.594 2.888 0.261; H -1.824 2.898 -1.043; H -0.104 2.601 -1.439; C -1.912 -1.585 0.979; O -0.715 -1.447 0.226; H -2.182 -2.651 1.004; H -2.736 -1.015 0.520; H -1.773 -1.231 2.015; C 1.749 0.067 2.019; O 0.634 0.644 1.356; H 1.988 0.687 2.896; H 2.629 0.030 1.356; H 1.522 -0.957 2.361"}}, {"species": "Si(OH)(OMe)3⁺", "spin": "doublet", "⟨S²⟩_in_ωB97M-V": 0.75, "starts_relaxed": {"by the learned potential": 36, "by DFT": 3}, "in_ωB97X-D3(BJ)": {"parts": [{"part": "Si", "count": 1, "Hirshfeld_charge_e": 0.64, "Hirshfeld_spin": 0.01}, {"part": "OH", "count": 1, "distances_Å": {"Si–O": 1.602}, "Hirshfeld_charge_e": -0.06, "Hirshfeld_spin": 0.0}, {"part": "OMe", "count": 1, "distances_Å": {"Si–O": 1.78}, "Hirshfeld_charge_e": 0.41, "Hirshfeld_spin": 0.86}, {"part": "OMe", "count": 1, "distances_Å": {"Si–O": 1.579}, "Hirshfeld_charge_e": -0.01, "Hirshfeld_spin": 0.03}, {"part": "OMe", "count": 1, "distances_Å": {"Si–O": 1.593}, "Hirshfeld_charge_e": 0.01, "Hirshfeld_spin": 0.1}], "angles_degrees": {"O–Si–O": [96, 104, 115, 116, 118]}, "zero_point_energy_eV": 3.828, "atoms_Å": "Si 0.000 0.000 0.000; O 0.881 0.985 -0.906; H 1.261 0.723 -1.752; C -1.696 2.267 0.066; O -1.496 0.918 0.297; H -2.145 2.705 0.981; H -2.534 2.314 -0.674; H -0.804 2.788 -0.306; C -1.046 -2.538 -0.186; O -0.489 -1.319 -0.717; H -0.642 -3.371 -0.776; H -2.139 -2.504 -0.293; H -0.772 -2.660 0.872; C 1.466 0.547 2.280; O 0.429 -0.107 1.530; H 0.998 1.109 3.101; H 2.050 1.221 1.638; H 2.118 -0.231 2.701"}}], "run_times": ["ωB97X-D3(BJ) relaxations of a neutral species, with its vibrations, and its single points in four functionals and with spin–orbit coupling, and its ions at that structure, its Hartree–Fock orbitals and its dipole in small fields, in PySCF, 2 runs (16 to 18 atoms): 625 to 677 s each on 8 vCPUs (AMD EPYC, Intel Xeon).", "CCSD(T) in a quadruple-zeta basis, in PySCF, 3 runs (18 atoms): 849 to 7,488 s each on 32 vCPUs (AMD EPYC, Intel Xeon).", "search over the ions' shapes, conformers and spins, with the learned potential OrbMol-v2, 4 runs (5 to 18 atoms): 34 to 168 s each on 4 vCPUs (AMD EPYC, Intel Xeon).", "ωB97X-D3(BJ) relaxations of a cation, with its vibrations, and its single points in four functionals and with spin–orbit coupling, in PySCF, 2 runs (16 to 18 atoms): 380 to 1,464 s each on 8 vCPUs (AMD EPYC).", "ωB97X-D3(BJ) relaxations of an anion, in PySCF (18 atoms): 577 s on 8 vCPUs (Intel Xeon).", "CCSD(T) in a quadruple-zeta basis, in PySCF, 12 runs (13 to 16 atoms): 202 to 4,320 s each on 16 vCPUs (AMD EPYC, Intel Xeon).", "ωB97X-D3(BJ) relaxations of an anion, with its vibrations, and its single points in four functionals and with spin–orbit coupling, in PySCF (16 atoms): 639 s on 8 vCPUs (AMD EPYC).", "ωB97X-D3(BJ) relaxations of a neutral species, with its vibrations, and its single points in four functionals and with spin–orbit coupling, and its ions at that structure, its Hartree–Fock orbitals and its dipole in small fields, in PySCF, 3 runs (2 to 13 atoms): 21 to 678 s each on 4 vCPUs (AMD EPYC).", "CCSD(T) in a quadruple-zeta basis, in PySCF, 6 runs (2 to 5 atoms): 8 to 30 s each on 4 vCPUs (AMD EPYC).", "ωB97X-D3(BJ) relaxations of a cation, with its vibrations, and its single points in four functionals and with spin–orbit coupling, in PySCF, 3 runs (2 to 13 atoms): 16 to 378 s each on 4 vCPUs (AMD EPYC).", "ωB97X-D3(BJ) relaxations of an anion, with its vibrations, and its single points in four functionals and with spin–orbit coupling, in PySCF, 3 runs (2 to 13 atoms): 16 to 594 s each on 4 vCPUs (AMD EPYC)."]}